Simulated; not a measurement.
{"formula": "In8Bi", "space_group": "I4/mmm", "property": "relaxed structure and formation energy", "method": {"name": "r²SCAN", "program": "dft", "known_error": "On alloys and other crystals with few anions or none in our tests, it missed measured formation enthalpies by 0.05 eV per atom and volumes by 1.5% on average. Its competing phases and elements may have used any of our builds. Put on one zero, their energies agreed within 0.13 meV per atom in nine of ten, but about one magnetic run in fifty ended in another state."}, "notes": ["The hull is built from a list of measured and predicted phases of these elements, in the same method. Most of those were relaxed by a learned potential and then loosely by DFT, which in a few left the potential's cell as it was.", "Without spin–orbit coupling, which lowers free atoms of Tl, Pb, Bi and Po, the cohesive energy is too high.", "The states at the Fermi level are averaged over about 0.1 eV.", "A label such as In1 counts that element's sites, in the structure's order."], "structure": {"cell": {"a": 12.1, "c": 3.366}, "sites": [["In", "8h", 0.3317, 0.3317, 0], ["In", "8i", 0.3337, 0, 0], ["Bi", "2a", 0, 0, 0]], "relaxed_in": "r²SCAN", "before_relaxation": {"source": "a calculated one from the Alexandria database", "space_group": "I4/mmm", "cell": {"a": 11.915, "c": 3.567}, "sites": [["In", "8h", 0.3312, 0.3312, 0], ["In", "8i", 0.3327, 0, 0], ["Bi", "2a", 0, 0, 0]]}}, "values": {"formation_energy_eV_per_atom": 0.039, "energy_above_hull_meV_per_atom": 73, "cohesive_energy_eV_per_atom": 2.35, "band_gap_eV": 0.0, "states_at_fermi_level_per_eV_per_atom": 0.47, "unenhanced_sommerfeld_coefficient_mJ_per_K2_per_mol_of_atoms": 1.12, "density_g_per_cm3": 7.6, "volume_Å3_per_atom": 27.37, "magnetic_order": "none", "formation_energy_with_spin_orbit_eV_per_atom": 0.037, "band_gap_with_spin_orbit_eV": 0.0, "states_at_fermi_level_with_spin_orbit_per_eV_per_atom": 0.43, "dimensions_of_bonding": 3, "is_polar": false, "nearest_neighbours_Å": {"In–In": 3.26, "In–Bi": 3.34}, "neighbours": {"In1": "8 In (2 at 3.26, 4 at 3.31 and 2 at 3.37 Å) and 2 Bi at 3.34 Å", "In2": "10 In (8 at 3.31 and 2 at 3.37 Å)", "Bi": "8 In at 3.34 Å and 2 Bi at 3.37 Å"}, "lowest_mixture_of_other_formulas": [{"formula": "In", "space_group": "Cmce", "share_of_atoms": 0.778, "formation_energy_eV_per_atom": -0.019, "lies_below_the_elements_reference": true, "structure_is_by_analogy": true}, {"formula": "InBi", "space_group": "F-43m", "share_of_atoms": 0.222, "formation_energy_eV_per_atom": -0.087, "structure_is_from": "the Materials Project"}], "energy_above_that_mixture_meV_per_atom": 73}, "notes_on_the_results": {"notes": ["DFT reaches this structure both by itself and after a learned potential has taken the relaxation's first steps. No distortion of lower symmetry was looked for, except any that an order of spins or orbitals brings, so the crystal may be unstable against one.", "The values with spin–orbit coupling rest on a further run, with no atom moved. All the others leave it out. The coupling's change in the states at the Fermi level is only rough, above all near a band's edge, since its tetrahedra aren't corrected for the bands' curvature.", "The formation energy is relative to tetragonal In and rhombohedral Bi.", "Another structure of this formula, one from Alexandria in space group I4/mmm too but with its atoms arranged differently, lies 14 meV per atom below the crystal. That structure has a formation energy of 0.024 eV per atom and 27.2 Å³ per atom, and is listed with 9 atoms in its primitive cell. On its own mesh of k-points, that structure's gap is zero in r²SCAN.", "The InBi in the mixture lies 63 meV per atom below a measured form, which is in space group P4/nmm (COD 9008957).", "No moments survive from a start with parallel spins."]}, "run_times": {"relaxation_and_ground_state": ["The learned potential PET-MAD, first guess at the structure, which DFT may not use (9 atoms): 11 s on 4 vCPUs (AMD EPYC).", "r²SCAN single point, 4 runs (9 atoms): from 7 s to 14 s (both of those: 40 k-points, spin-polarised) on 4 vCPUs, summing to 40 s.", "r²SCAN relaxation, 2 runs (9 atoms): 10 s (375 k-points, 7 steps) and 13 s (192 k-points, 10 steps) on 16 vCPUs (AMD EPYC).", "r²SCAN relaxation, 2 runs (9 atoms, 81 k-points): 7 s (4 steps) and 11 s (6 steps) on 4 vCPUs (AMD EPYC).", "r²SCAN single point with band energies (9 atoms, 192 k-points, bands at 130 k-points): 10 s on 16 vCPUs (AMD EPYC).", "r²SCAN single point with density of states (9 atoms, 81 k-points, 648-point k-mesh for the density of states): 11 s on 4 vCPUs (AMD EPYC).", "r²SCAN+SOC single point with density of states (9 atoms, 81 k-points, 648-point k-mesh for the density of states): 12 s on 16 vCPUs (AMD EPYC).", "Together these used 17 vCPU-minutes."]}}